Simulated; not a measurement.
{"formula": "SrAlPuO6", "space_group": "P-31c", "property": "orbital make-up of the electronic states", "method": {"name": "r²SCAN+U (U = 1 eV on Pu), with Löwdin's projections of the states", "program": "dft", "known_error": "We haven't tested it with a U on an f shell, and without a U another choice of orbitals often changes a share by 10 to 60% of itself, and typically moves a centre by 0.1 eV, or by 0.3 for an early metal's d and 0.7 for a metal's p."}, "notes": ["The DFT code projects the states on free atoms' orbitals, made orthogonal by Löwdin's method, and our own script averages over energy, so counts and shares are approximate.", "A shell's centre is the mean energy of the middle 80% of its filled states, over all its element's atoms, and its marks are the means around their 10% and 90% points. Its count includes its share of the bonds, so a formally empty shell has one too.", "What a shell has below the lowest energy that is counted, as in the 2s bands of N, O and F, is left out, so its count can be short.", "Energies are from the valence-band top, and states are counted down to −12 eV. A shell may have gaps between its marks, so its centre is a mean and needn't be a level. Weight in a distant band can pull a mark far out, and the centre too.", "The U lowers the filled states of the shell that it acts on and raises the empty ones, so these figures depend on its size.", "In reality the 5f states of Pu are much changed by spin–orbit coupling and by correlation, which are left out, so their figures are only a rough guide.", "The shares of the highest filled and the lowest empty state are means over any states that are degenerate with them. Those within 0.3 eV can differ, since a flatter band nearby can outweigh that state.", "The rest of the states lies in shells that aren't named, such as most elements' outer s, or in no orbital, as between the atoms. Most metals' empty p shells aren't projected on, so their neighbours' counts and shares take in part of that weight.", "The empty d shell of Sr is projected on for the shares, and not for the counts.", "The d shells of Sr and Pu are wide enough to take in part of the neighbours' states, so their weight in the filled states can be too high.", "The remaining notes are on the crystal's structure and ground state.", "With spin–orbit coupling a gap in r²SCAN+U is usually too narrow, so it needn't be nearer the real one than the gap without.", "r²SCAN+U can choose the wrong magnetic order, or give one to a crystal that really has none."], "caution": "The crystal's structure or ground state is in some doubt; see the notes after the results.", "values": {"filled_shells": {"Al 3p": {"electrons_per_atom": 0.6, "centre_eV": -3.67, "lower_mark_eV": -4.3, "upper_mark_eV": -1.5}, "Pu 6d": {"electrons_per_atom": 1.6, "centre_eV": -3.57, "lower_mark_eV": -4.9, "upper_mark_eV": -1.9}, "Pu 5f": {"electrons_per_atom": 4.7, "centre_eV": -1.94, "lower_mark_eV": -3.5, "upper_mark_eV": -0.6}, "O 2p": {"electrons_per_atom": 4.7, "centre_eV": -2.23, "lower_mark_eV": -4.3, "upper_mark_eV": -0.5}}, "shares_within_0.3_eV_of_the_valence_band_top_percent": {"O 2p": 82, "Pu 5f": 10, "Sr 4d": 1, "the rest": 6}, "shares_within_0.3_eV_of_the_conduction_band_bottom_percent": {"Pu 5f": 78, "O 2p": 18, "Sr 4d": 1, "the rest": 3}, "shares_of_the_highest_filled_state_percent": {"O 2p": 89, "Pu 5f": 7, "the rest": 4}, "shares_of_the_lowest_empty_state_percent": {"Pu 5f": 79, "O 2p": 14, "Sr 4d": 1, "the rest": 5}, "other_spins_edge_below_the_valence_band_top_eV": 0.1, "other_spins_edge_above_the_conduction_band_bottom_eV": 0.29, "top_and_bottom_have_opposite_spins": false}, "structure": {"cell": {"a": 5.187, "c": 10.821}, "sites": [["Sr", "2b", 0, 0, 0], ["Al", "2c", "1/3", "2/3", 0.25], ["Pu", "2d", "2/3", "1/3", 0.25], ["O", "12i", 0.0121, 0.3764, 0.1509]], "relaxed_in": "r²SCAN+U (U = 1 eV on Pu)", "starting_structure": "a calculated one from the Alexandria database"}, "ground_state": {"method": "r²SCAN+U", "program": "dft", "energy_above_hull_meV_per_atom": 128, "magnetic_order": "ferromagnetic", "kind_of_order_is_decided_in_this_method": false}, "notes_on_the_results": {"notes": ["The remaining notes are on the crystal's structure and ground state.", "The ground state's moments on plutonium are the spins alone, without the orbital moments that spin–orbit coupling brings. The real moments on plutonium, and their order, may be quite different, or they may vanish.", "The magnetic order is undecided, since the lowest states are too close to rank with confidence.", "The gap depends on the order: in r²SCAN+U and on the same k-points, another state, with opposed spins and no net moment, has a gap that is 0.06 eV wider.", "The electrons with a U may settle in several states, and this is the lowest that a search found in this cell."]}, "run_times": {"this_property": ["r²SCAN+U single point with density of states, 2 runs (18 atoms, 108 k-points, 845-point k-mesh for the density of states, spin-polarised): 47 to 73 s each on 16 vCPUs (Intel Xeon).", "Of these, the runs added for the analysis of the shells (methods run: r²SCAN+U) used 19 vCPU-minutes.", "Of these, the runs added for the analysis of the band edges (methods run: r²SCAN+U) used 13 vCPU-minutes.", "A calculation may also rest on runs that weren't added for it."]}}